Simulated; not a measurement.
{"formula": "Cs2ZnSn3Se8", "space_group": "P2_12_12_1", "property": "Bader charges", "method": {"name": "r²SCAN+rVV10, with Bader's analysis of the density", "program": "our DFT code", "known_error": "In our tests on over 100 crystals, our DFT code's and VASP's mean charges of an element differed by 0.01 e in the median, and by about 0.3 e at most, in perchlorates, where our DFT code's match a calculation with all the electrons."}, "notes": ["Sites are numbered by element in the order of the structure's list, and are given only where an element's atoms differ by 0.05 e or more.", "A Bader charge is not an oxidation state: in a salt it's usually smaller, and in an alloy it also counts how the atoms share the space.", "Our own script averages the atoms' charges, and gives any maximum of the density on a bond between two like atoms of a non-metal or metalloid to those atoms.", "The values leave out spin–orbit coupling.", "The remaining notes are on the crystal's structure and ground state.", "The gap in r²SCAN+rVV10 is typically 20 to 30% too narrow, by our tests."], "values": {"mean_charges_e": {"Cs": 0.82, "Zn": 0.79, "Sn": 1.26, "Se": -0.78}, "charges_of_unlike_sites_e": {"Se1": -0.75, "Se2": -0.74, "Se3": -0.8, "Se4": -0.8, "Se5": -0.79, "Se6": -0.72, "Se7": -0.79, "Se8": -0.82}, "mean_basin_volumes_Å3": {"Cs": 40.1, "Zn": 14.9, "Sn": 20.5, "Se": 37.1}}, "structure": {"cell": {"a": 7.833, "b": 12.569, "c": 18.417}, "sites": [["Cs", "4a", 0.2215, 0.1821, 0.1565], ["Cs", "4a", 0.2492, 0.1228, 0.5523], ["Zn", "4a", 0.0129, 1.0004, 0.3454], ["Sn", "4a", 0.002, 0.4875, 0.651], ["Sn", "4a", 0.224, 0.429, 0.9853], ["Sn", "4a", 0.2419, 0.4444, 0.3201], ["Se", "4a", 0.0085, 0.121, 0.9564], ["Se", "4a", 0.012, 0.1213, 0.7421], ["Se", "4a", 0.0341, 0.8904, 0.2342], ["Se", "4a", 0.0405, 0.8777, 0.4496], ["Se", "4a", 0.232, 0.622, 0.1564], ["Se", "4a", 0.2292, 0.3577, 0.8545], ["Se", "4a", 0.2397, 0.6273, 0.9516], ["Se", "4a", 0.2469, 0.1319, 0.3507]], "relaxed_in": "r²SCAN+rVV10", "starting_structure": "a measured one from the Crystallography Open Database"}, "ground_state": {"method": "r²SCAN+rVV10", "program": "our DFT code", "energy_above_hull_meV_per_atom": 0, "magnetic_order": "none"}, "run_times": {"this_property": ["Our DFT code, r²SCAN+rVV10 single point with Bader charges (56 atoms, 24 k-points): 2.2 min on 16 vCPUs (AMD EPYC)."]}}